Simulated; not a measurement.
{"formula": "Li2AuVO2", "space_group": "P-3m1", "property": "altermagnetism and spin splitting", "method": {"name": "r²SCAN", "program": "dft", "known_error": "Its classing of a given order agreed with a second analysis for all 137 antiferromagnets in our tests, so it is as sure as the calculated order and structure."}, "notes": ["The values leave out spin–orbit coupling.", "The remaining notes are on the crystal's structure and ground state.", "Without a U, r²SCAN can turn an insulating oxide or halide with moments into a metal.", "r²SCAN can give a metal moments that are too large, or that the real one lacks, and can choose the wrong order."], "caution": "The crystal's structure or ground state is in some doubt; see the notes after the results.", "structure": {"cell": {"a": 2.881, "c": 18.426}, "sites": [["Li", "1a", 0, 0, 0], ["Li", "1b", 0, 0, 0.5], ["Li", "2d", "1/3", "2/3", 0.245], ["Au", "2d", "1/3", "2/3", 0.8844], ["V", "2d", "1/3", "2/3", 0.6318], ["O", "2c", 0, 0, 0.3026], ["O", "2d", "1/3", "2/3", 0.4297]], "relaxed_in": "r²SCAN", "starting_structure": "a calculated one, made by putting other elements into a structure from the Materials Project or the Crystallography Open Database and relaxing it with the learned potential PET-OMat"}, "values": {"is_altermagnet": false, "largest_spin_moment_within_a_sphere_μB": 1.5}, "ground_state": {"method": "r²SCAN", "program": "dft", "energy_above_hull_meV_per_atom": 60, "magnetic_order": "antiferromagnetic"}, "notes_on_the_results": {"notes": ["In the calculated order, spins are opposed in 2/3 of the V–V pairs at 2.88 Å. The real crystal's pattern can be another.", "It isn't an altermagnet, since a translation takes one spin's atoms to the other's, which makes the two spins' bands the same at every k-point. None of the orders that were searched is one.", "The remaining notes are on the crystal's structure and ground state.", "In its magnetic order, a distortion strains the crystal by up to 0.8% and shifts atoms by up to 0.06 Å, which is averaged out in the structure that is given."]}}